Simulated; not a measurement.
{"formula": "Ti2RhPdCu2Al2", "space_group": "P-4m2", "property": "plasma frequency and Fermi velocity", "method": {"name": "r²SCAN", "program": "The DFT code and BoltzTraP2 26.3.1", "known_error": "In our tests on 28 metals, its plasma frequencies missed the measured ones by 13% in the median and were mostly too high, most of all in the magnets Fe and FeSn, at 1.7 and 2.6 times the measured."}, "notes": ["BoltzTraP2 interpolated the bands from 180 irreducible k-points. The sums over the Fermi surface are at 300 K, without spin–orbit coupling. The plasma frequency is Drude's, unscreened. All electrons are taken to have one mean free path λ, which isn't calculated. Correlations that make electrons heavier are left out."], "structure": {"cell": {"a": 4.293, "c": 6.086}, "sites": [["Ti", "2g", 0, 0.5, 0.2442], ["Rh", "1a", 0, 0, 0], ["Pd", "1c", 0.5, 0.5, 0.5], ["Cu", "1b", 0.5, 0.5, 0], ["Cu", "1d", 0, 0, 0.5], ["Al", "2g", 0, 0.5, 0.7512]], "relaxed_in": "r²SCAN", "starting_structure": "a calculated one from the Open Quantum Materials Database"}, "values": {"plasma_frequency_eV": 3.17, "rms_fermi_velocity_1e5_m_per_s": 2.92, "resistivity_times_mean_free_path_1e-16_ohm_m2": 14.8, "lowest_plasma_frequency_eV": 3.14, "highest_plasma_frequency_eV": 3.19, "resistivity_times_mean_free_path_along_best_axis_1e-16_ohm_m2": 14.5, "resistivity_times_mean_free_path_along_worst_axis_1e-16_ohm_m2": 15.4}, "ground_state": {"method": "r²SCAN", "program": "dft", "energy_above_hull_meV_per_atom": 21, "magnetic_order": "none"}, "notes_on_the_results": {"notes": ["The plasma frequency is 3.19 eV in the ab plane and 3.14 along c, with a root mean square of 3.17. On their own k-mesh, these sums have 0.63 states per eV and atom at the Fermi level.", "The resistivity times λ is 14.5 × 10⁻¹⁶ Ω m² in the ab plane and 15.4 along c, with a harmonic mean of 14.8."]}, "run_times": {"this_property": ["r²SCAN single point with band energies, 2 runs (8 atoms, 392 k-points): 18 s (bands at 75 k-points) and 25 s (bands at 180 k-points) on 4 vCPUs (AMD EPYC).", "r²SCAN single point with band energies (8 atoms, 392 k-points, bands at 320 k-points): 18 s on 16 vCPUs (Intel Xeon).", "BoltzTraP2, band interpolation and Boltzmann transport, 2 runs (8 atoms, 6 bands): 3 s (75 irreducible k-points) and 3 s (180 irreducible k-points) on 4 vCPUs (AMD EPYC).", "Together these used 8.1 vCPU-minutes."]}}